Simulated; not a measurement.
{"formula": "ScCr6Ge6", "space_group": "Amm2", "property": "magnetic moments under pressure", "method": {"name": "r²SCAN, from cells of slightly less and more volume with the shape and atoms relaxed, at 0 K", "program": "dft", "known_error": "In our tests of r²SCAN on three strongly magnetic metals, the net moment's fall with pressure was within 12% of the measured one in two of them, but three times too small in YFe₂, and in 29 crystals whose d ln m/d ln V was 1 or more, another meta-GGA found no magnetic order in half, and typically differed by a factor of two in the rest."}, "notes": ["r²SCAN can give V, Cr or Mn moments that are too large, or that the real metal lacks, and may then make it far too soft. In one test, on ten metals in which a third or more of the atoms were of those elements and had at least 1 μB, three bulk moduli were 24 to 43% below the measured ones, and the rest within 18%.", "The remaining notes are on the crystal's structure and ground state.", "r²SCAN can give a metal moments that are too large, or that the real one lacks, and can choose the wrong order.", "r²SCAN's large moments on Cr made several metals' volumes over 5% too large in our tests."], "caution": "The crystal's structure or ground state is in some doubt; see the notes after the results.", "values": {"log_moment_slope_with_log_volume": 1.82, "hydrostatic_bulk_modulus_GPa": 87.2}, "structure": {"cell": {"a": 8.241, "b": 9.246, "c": 5.19}, "sites": [["Sc", "2a", 0, 0, 0], ["Cr", "4c", 0.2519, 0, 0.4785], ["Cr", "8f", 0.2491, 0.2433, 0.2612], ["Ge", "4c", 0.3419, 0, 0.9791], ["Ge", "4d", 0, 0.1608, 0.5095], ["Ge", "4e", 0.5, 0.1647, 0.5141]], "relaxed_in": "r²SCAN", "starting_structure": "a calculated one from the Materials Project"}, "ground_state": {"method": "r²SCAN", "program": "dft", "energy_above_hull_meV_per_atom": 0, "magnetic_order": "antiferromagnetic"}, "notes_on_the_results": {"notes": ["With 2% less and more volume (steps of 0.02 in ln V), and the shape and atoms relaxed, in the same magnetic order, the pressure changes by +1.82 and −1.67 GPa, which is a bulk modulus of 87.2 GPa. Each 1% of volume changes a by 0.20%, b by 0.43% and c by 0.38%.", "The integral of the spin density's size, which is 1.43 μB per atom, changes by −3.81% when squeezed and by +3.47% when stretched, so d ln m/d ln V is 1.82.", "The remaining notes are on the crystal's structure and ground state.", "The crystal's relaxation began in space group P6/mmm with 13 atoms in the primitive cell, and didn't keep that symmetry.", "A non-collinear magnetic order, of which none was calculated, is likely to be lower."]}, "run_times": {"this_property": ["r²SCAN relaxation in a fixed cell, 6 runs (26 atoms, 224 k-points, spin-polarised): from 2.1 min (3 steps) to 3.6 min (4 steps) on 16 vCPUs (AMD EPYC), summing to 17 min."]}}